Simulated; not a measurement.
{"film": "amorphous GeSe₂", "guest": "Hf", "method": "Plane-wave PAW DFT in our DFT code, at Γ, in fixed periodic cells with one added atom of the guest. Many starts were proposed by a learned potential, and r²SCAN found every structure here, with a cutoff of 330 eV, coarse grids and a held total spin. Energies are single points at those structures, with a free spin and the program's search for lower electronic states, in r²SCAN, r²SCAN+rVV10 and PBEsol at 570 eV, and in HSE06 and DD-PBE0 at 510 eV. (The cutoffs are smooth, and the program's warnings quote their upper ends, 10% higher.) Another method may prefer another site, spin or path than r²SCAN's. DD-PBE0 is PBE0 with 1/ε∞ of exact exchange, here 0.18. A full shell with a wide gap was tested for a magnetic state only in r²SCAN. There is no spin–orbit coupling, and no thermal or zero-point term. A cell's highest filled and lowest empty Kohn–Sham levels are given where they lie at the guest, shifted for its images, which can put them outside the gap.", "cells": "The film is modelled by 6 periodic cells, with no surface, which were chosen from 10 for a low energy and a wide gap. First a learned NEP potential quenched them from the melt at a median rate of about 0.5 K/ps under 0.3 GPa, and the learned PET-MAD-S 1.6 annealed those. r²SCAN, in an earlier build of our DFT code, then aged each by keeping whichever of over 100 local disturbances lowered it, and r²SCAN+rVV10 relaxed it to zero stress. This record uses 3 of them. ", "check_against_measurements": "We found no measured energy of solution or charge level to check these against. In As₂Se₃, cells with Cu, Ag or Au are stablest at −1 at mid-gap, while tracers of all three drift as about +1 in the real glass. In HSE06, +1 lies under 0.1 eV higher (4% of the gap or less). The guest's Bader charge is nearly the same at both, so the glass holds the two further electrons. Ten ions' bonds in silica, two silicate glasses and As₂Se₃ were a mean of 3.7% from those in X-ray absorption, and mostly too long, which missed our mark of 3%. The measured ions have compensating charges nearby, which these lack, and six are in a glass of another composition.", "known_errors": "Cells scatter by a median 0.14 eV, and in 10 trials another seed's first search moved the stablest energy by a mean of 0.15 eV (each about 6% of a typical one), and at worst by 0.65 eV. In cells four times as large, 9 energies at charge +1 moved by a mean of 0.02 eV (about 1%), 16 at +2 by 0.10 eV (2%), and 10 at higher charges by 0.25 eV (5%), and at worst by 0.53 eV. About a tenth of charged sites have a potential that is centred away from the guest, and can be further off. VASP's r²SCAN, at the same structures, differed from 21 energies of solution by a mean of 0.04 eV (1.5%). A search twice as hard found a site over 0.1 eV lower for 16 of 81 charges, and ended that much higher for 3. Real films have rarer and deeper sites, and other defects, than a few small cells do, and their density may differ.", "film_alone": {"atoms_in_a_cell": {"Ge": 34, "Se": 68}, "density_g_per_cm3": 4.15, "r²SCAN_permittivity_at_Γ_as_a_median_of_three_cells": {"static": 7.86, "optical": 5.7}, "flaws_summed_over_these_cells": {"Ge with 2 bonds": 5, "Ge with 3 bonds": 3, "Se with 3 bonds": 4, "Se with 1 bonds": 1}}, "definitions": "An energy of solution is that of moving one atom from its own crystal (hcp Hf, relaxed in each semilocal method on a dense mesh), or from the vacuum, to the lowest site found in a cell. Any electrons go to or from the middle of that method's gap. A real contact sets another Fermi level, and each eV higher adds the charge × 1 eV, so a negative energy needn't mean that the metal dissolves. A charge is the whole cell's, and needn't be the guest's oxidation state. Its images are corrected by Kumagai and Oba's scheme. Charges from 0 to +4 were tried. A learned potential relaxed over 100 starts in a cell, in its voids and its bonds, and at each charge r²SCAN relaxed the lowest few and some others. The guest replaces no atom, so a slow reaction with the film could end lower. A charge has values only if r²SCAN leaves no loose electron, hole or spin in the film in at least half of the cells, though the film's own bonds may take up or give a pair of electrons. A level under 0 or over the gap lies in a band. Two of the film's atoms count as bonded up to 0.33 Å over their covalent radii's sum, unless both are Si, Ge, B or P and they share two or more N, O or C neighbours. A bond is listed as broken or made only if their distance also changes by over 0.5 Å, and a metal's contacts with metals, Si or Ge aren't listed.", "stablest_charge_at_mid-gap": {"r²SCAN": "0", "r²SCAN+rVV10": "0", "PBEsol": "0", "HSE06": "0", "DD-PBE0": "0"}, "its_mean_energy_of_solution_eV": {"from_its_crystal": {"r²SCAN": -3.2, "r²SCAN+rVV10": -3.27, "PBEsol": -3.02}, "from_the_free_atom": {"r²SCAN": -9.56, "r²SCAN+rVV10": -9.96, "PBEsol": -10.08, "HSE06": -9.26, "DD-PBE0": -9.29}}, "references'_moments_μB": {"the_free_atom": 2.0}, "methods_agree_on": {"the_stablest_charge": true, "the_sign_from_its_crystal": true, "the_sign_from_the_free_atom": true}, "by_charge": {"0": {"mean_from_its_crystal_eV": {"r²SCAN": -3.2, "r²SCAN+rVV10": -3.27, "PBEsol": -3.02}, "mean_from_the_free_atom_eV": {"r²SCAN": -9.56, "r²SCAN+rVV10": -9.96, "PBEsol": -10.08, "HSE06": -9.26, "DD-PBE0": -9.29}, "r²SCAN_lowest_sites": {"cell 1": {"from_its_crystal_eV": -2.87, "film's_bonds_changed": {"broken": {"Ge–Se": 1, "Se–Se": 1}}, "neighbours_Å": "Se 2.61, Se 2.63, Se 2.68, Se 2.76, Se 2.92, Se 2.95, Se 2.96", "guest's_Bader_charge_e": 2.04, "cell's_moment_μB": 0, "atoms_within_3.6_Å_of_the_guest_xyz": "Se -2.34 -0.75 -0.89; Se 0.39 1.40 -2.19; Se 2.31 -1.11 -0.78; Se 1.12 2.39 0.80; Se -1.81 0.84 2.13; Se 1.37 -0.53 2.56; Se -0.31 -2.89 0.57; Ge 1.93 -2.38 1.13"}, "cell 2": {"from_its_crystal_eV": -2.92, "film's_bonds_changed": {"broken": {"Ge–Se": 3}, "made": {"Ge–Se": 1}}, "neighbours_Å": "Se 2.58, Se 2.60, Se 2.63, Se 2.73, Se 2.75, Se 2.92, Ge 3.14", "guest's_Bader_charge_e": 2.03, "cell's_moment_μB": 0, "highest_filled_level": {"share_on_the_guest": 0.02}, "atoms_within_3.6_Å_of_the_guest_xyz": "Se 0.57 -1.68 -1.87; Se 0.31 -1.83 1.82; Se 2.12 1.43 -0.60; Se -1.32 1.72 -1.65; Se -2.61 -0.87 -0.13; Se -0.45 2.38 1.65; Ge -1.58 -0.61 -2.65; Ge -1.61 -2.77 0.84; Ge 2.26 0.08 -2.77"}, "cell 3": {"from_its_crystal_eV": -3.81, "film's_bonds_changed": {"broken": {"Ge–Se": 4, "Se–Se": 1}, "made": {"Ge–Se": 3}}, "neighbours_Å": "Se 2.60, Se 2.60, Se 2.65, Se 2.65, Se 2.84, Se 2.92", "guest's_Bader_charge_e": 2.09, "cell's_moment_μB": 0, "atoms_within_3.6_Å_of_the_guest_xyz": "Se -0.68 0.35 2.48; Se 1.46 -2.15 -0.19; Se 1.80 1.87 0.54; Se -2.05 -1.49 -0.76; Se 0.62 0.53 -2.72; Se -1.83 2.14 -0.75; Ge -1.81 2.24 1.67; Ge 1.77 -1.58 -2.44; Ge 1.91 2.32 -1.69"}}}, "+2": {"mean_from_its_crystal_eV": {"r²SCAN": -2.29, "r²SCAN+rVV10": -2.37, "PBEsol": -2.35}, "mean_from_the_free_atom_eV": {"r²SCAN": -8.65, "r²SCAN+rVV10": -9.06, "PBEsol": -9.41, "HSE06": -8.41, "DD-PBE0": -8.41}, "r²SCAN_lowest_sites": {"cell 1": {"from_its_crystal_eV": -2.19, "charge_correction_in_that_eV": 0.67, "film's_bonds_changed": {"broken": {"Ge–Se": 1}}, "neighbours_Å": "Se 2.54, Se 2.57, Se 2.70, Se 2.74, Se 2.76, Ge 2.90", "guest's_Bader_charge_e": 2.0, "cell's_moment_μB": 0, "atoms_within_3.6_Å_of_the_guest_xyz": "Se -2.37 0.45 -0.80; Se 0.71 1.64 1.85; Se 1.17 1.56 -1.87; Se -0.74 -1.05 2.42; Se 2.40 -1.36 0.15; Ge -0.59 -2.68 -0.94; Ge 3.19 0.40 -1.31; Ge 1.87 -0.59 3.00; Ge 1.39 3.32 0.04"}, "cell 2": {"from_its_crystal_eV": -1.83, "charge_correction_in_that_eV": 0.65, "film's_bonds_changed": {"broken": {"Ge–Se": 1}}, "neighbours_Å": "Se 2.55, Se 2.65, Se 2.73, Se 2.74, Se 2.75, Se 2.91", "guest's_Bader_charge_e": 2.04, "cell's_moment_μB": 0, "atoms_within_3.6_Å_of_the_guest_xyz": "Se 1.89 -1.69 -0.25; Se -1.96 -1.69 -0.59; Se 0.18 -0.81 2.60; Se 0.52 0.41 -2.66; Se 0.63 2.49 0.99; Se -1.92 1.72 -1.35; Ge -1.89 -0.35 -2.81; Ge 1.72 -1.66 -2.57; Ge -0.61 1.62 3.06"}, "cell 3": {"from_its_crystal_eV": -2.84, "charge_correction_in_that_eV": 0.65, "film's_bonds_changed": {"broken": {"Ge–Se": 1, "Se–Se": 1}, "made": {"Ge–Se": 1}}, "neighbours_Å": "Se 2.55, Se 2.57, Se 2.58, Se 2.79, Se 2.85, Se 2.95", "guest's_Bader_charge_e": 2.07, "cell's_moment_μB": 0, "atoms_within_3.6_Å_of_the_guest_xyz": "Se -1.37 0.95 1.93; Se -2.18 -0.28 -1.33; Se 1.12 2.00 -1.18; Se 1.29 -1.70 -1.80; Se 1.93 0.33 2.06; Se -0.50 -2.57 1.36; Ge 2.94 1.60 0.24; Ge -1.03 -1.84 -2.61"}}}, "+4": {"mean_from_its_crystal_eV": {"r²SCAN": 0.6, "r²SCAN+rVV10": 0.5, "PBEsol": 0.07}, "mean_from_the_free_atom_eV": {"r²SCAN": -5.76, "r²SCAN+rVV10": -6.19, "PBEsol": -7.0, "HSE06": -5.59, "DD-PBE0": -5.64}, "r²SCAN_lowest_sites": {"cell 1": {"from_its_crystal_eV": 0.34, "charge_correction_in_that_eV": 2.43, "film's_bonds_changed": {"broken": {"Ge–Se": 3}, "made": {"Ge–Se": 2}}, "neighbours_Å": "Se 2.56, Se 2.57, Se 2.71, Se 2.73, Se 2.73, Ge 2.97", "guest's_Bader_charge_e": 2.02, "cell's_moment_μB": 0, "atoms_within_3.6_Å_of_the_guest_xyz": "Se -2.40 0.41 -0.76; Se 0.80 1.71 1.74; Se 1.11 1.51 -1.96; Se -0.91 -1.06 2.34; Se 2.32 -1.44 0.07; Ge -0.64 -2.65 -1.18; Ge 3.10 0.31 -1.42"}, "cell 2": {"from_its_crystal_eV": 0.79, "charge_correction_in_that_eV": 2.03, "film's_bonds_changed": {"broken": {"Ge–Se": 1}, "made": {"Ge–Se": 1}}, "neighbours_Å": "Se 2.55, Se 2.63, Se 2.72, Se 2.73, Se 2.78, Se 2.92", "guest's_Bader_charge_e": 2.04, "cell's_moment_μB": 0, "atoms_within_3.6_Å_of_the_guest_xyz": "Se 1.89 -1.70 -0.21; Se -1.96 -1.67 -0.54; Se 0.53 0.40 -2.64; Se 0.12 -0.74 2.63; Se 0.56 2.55 0.96; Se -1.91 1.75 -1.35; Ge -1.89 -0.35 -2.78; Ge 1.73 -1.66 -2.53; Ge -0.68 1.70 3.06"}, "cell 3": {"from_its_crystal_eV": 0.66, "charge_correction_in_that_eV": 2.52, "film's_bonds_changed": {"made": {"Se–Se": 1}}, "neighbours_Å": "Se 2.51, Se 2.73, Se 2.73, Se 2.77, Se 2.81, Se 2.92, Se 2.99, Ge 3.07", "guest's_Bader_charge_e": 2.03, "cell's_moment_μB": 0, "atoms_within_3.6_Å_of_the_guest_xyz": "Se 0.48 2.21 -1.09; Se 0.90 0.87 2.42; Se 0.47 -1.97 -1.84; Se -2.52 0.55 1.03; Se -2.46 0.18 -1.34; Se 2.90 -0.29 -0.06; Se -1.03 -2.30 1.61; Ge 2.22 2.05 0.56"}}}}, "charges_with_no_value": {"+1": "In r²SCAN much of the spin lies in the film, away from the guest, in most or all of the cells.", "+3": "In r²SCAN a hole lies in the film, or in a new bond between its anions, in most or all of the cells."}, "doubts": ["Some of these results are doubtful; see the notes after them."], "notes_on_the_results": {"doubts": ["No lower charge than the stablest was tried.", "At charge 0 in cell 1, the guest binds to or undoes a flaw of the cell's own (Ge with 2 bonds), which may hold some of the charge, and may be rarer in a real film.", "At charge 0 in cell 1, the film ends 0.15 eV lower in r²SCAN once the guest is taken out again, and that gain isn't counted.", "At charge 0 in cell 2, the guest binds to or undoes a flaw of the cell's own (Ge with 3 bonds, Se with 3 bonds), which may hold some of the charge, and may be rarer in a real film.", "At charge 0 in cell 3, the guest binds to or undoes a flaw of the cell's own (Se with 1 bonds, Se with 3 bonds), which may hold some of the charge, and may be rarer in a real film.", "At charge +2 in cell 1, the guest binds to or undoes a flaw of the cell's own (Ge with 2 bonds, Ge with 3 bonds), which may hold some of the charge, and may be rarer in a real film.", "At charge +2 in cell 3, the guest binds to or undoes a flaw of the cell's own (Se with 1 bonds, Se with 3 bonds), which may hold some of the charge, and may be rarer in a real film.", "At charge +4 in cell 1, the guest binds to or undoes a flaw of the cell's own (Ge with 2 bonds, Ge with 3 bonds), which may hold some of the charge, and may be rarer in a real film.", "At charge +4 in cell 2, the guest binds to or undoes a flaw of the cell's own (Ge with 2 bonds), which may hold some of the charge, and may be rarer in a real film.", "At charge +4 in cell 3, the guest binds to or undoes a flaw of the cell's own (Se with 1 bonds), which may hold some of the charge, and may be rarer in a real film."]}, "run_times": ["the guest's starting places, by geometry alone, 3 runs: 6 to 10 s each on 4 vCPUs (AMD EPYC 9755).", "relaxations with a learned potential, and not DFT, 30 runs (103 atoms): 3 to 20 s each on one shared H100.", "relaxations at each charge, in r²SCAN at the searches' cutoff, in our DFT code, 3 runs (103 atoms): 198 to 232 s each on one H100.", "single points in r²SCAN, then r²SCAN+rVV10, then PBEsol, with the search for lower states, in our DFT code, 12 runs (102 to 103 atoms): 239 to 1,034 s each on 8 vCPUs (AMD EPYC, AMD EPYC 9755).", "single points in HSE06, then DD-PBE0, with the search for lower states, in our DFT code, 3 runs (102 atoms): 45 to 49 s each on one H200.", "relaxations at each charge, in r²SCAN at the searches' cutoff, in our DFT code, 2 runs (103 atoms): 2,345 to 3,117 s each on 4 vCPUs (AMD EPYC 9755).", "single points in HSE06, then DD-PBE0, with the search for lower states, in our DFT code, 9 runs (103 atoms): 51 to 77 s each on one H100.", "relaxations of the film with the guest taken out, in r²SCAN at the searches' cutoff, in our DFT code, 3 runs (102 atoms): 761 to 1,036 s each on 4 vCPUs (AMD EPYC 9755).", "single points in r²SCAN, with the search for lower states, in our DFT code, 3 runs (102 atoms): 430 to 717 s each on 8 vCPUs (AMD EPYC 9755).", "the free atom in r²SCAN, in our DFT code (1 atoms): 132 s on 8 vCPUs (AMD EPYC).", "the free atom in r²SCAN+rVV10, in our DFT code (1 atoms): 177 s on 8 vCPUs (AMD EPYC).", "the free atom in PBEsol, in our DFT code (1 atoms): 54 s on 8 vCPUs (AMD EPYC).", "the free atom in HSE06, in our DFT code (1 atoms): 108 s on 8 vCPUs (AMD EPYC).", "the free atom in DD-PBE0, in our DFT code (1 atoms): 138 s on 8 vCPUs (AMD EPYC 9755).", "the guest's own crystal, relaxed in r²SCAN, in our DFT code (2 atoms): 23 s on 8 vCPUs (AMD EPYC).", "the guest's own crystal, relaxed in r²SCAN+rVV10, in our DFT code (2 atoms): 26 s on 8 vCPUs (AMD EPYC).", "the guest's own crystal, relaxed in PBEsol, in our DFT code (2 atoms): 13 s on 8 vCPUs (AMD EPYC)."]}